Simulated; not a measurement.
{"formula": "VPdSi", "space_group": "Pnma", "property": "electric field gradients and quadrupole couplings", "method": {"name": "r²SCAN", "program": "our DFT code", "known_error": "In our tests on 74 crystals, none a known magnet or with a U, 83 quadrupole couplings lay typically 10% from the measured ones, but small ones can be far off, and in four salts with nearly degenerate d orbitals Fe's Mössbauer splittings were mostly 1.6 to 3 times too large."}, "notes": ["The gradients are for atoms at rest. Vzz is the tensor's principal value of largest size. A coupling is the size of eQVzz/h, for the isotope's tabulated quadrupole moment Q (Stone, IAEA, INDC(NDS)-0833, 2021).", "The gradient at Pd is what is left of large parts that cancel. In our repeats of gradients over 0.3 × 10²¹ V/m² that passed our other checks, our DFT code's and VASP's sizes differed by over a quarter at 3 of 36 sites of Pd and 12 of 55 of Pt.", "The gradients are those of the magnetic state, whose order, uneven filling of the orbitals or slight distortion can give a site a gradient or an asymmetry that the structure's symmetry forbids. Where it makes a site's atoms differ, the largest is given. An NQR line leaves out the hyperfine field of that order, which would split it.", "The remaining notes are on the crystal's structure and ground state.", "r²SCAN can give a metal moments that are too large, or that the real one lacks, and can choose the wrong order.", "r²SCAN's large moments on V made several metals' volumes over 5% too large in our tests."], "caution": "Some of these results are doubtful; see the notes after them.", "values": {"sites": {"V": {"Vzz_1e21_V_per_m2": -1.69, "asymmetry": 0.65, "Vzz_axis": "at 17° to its shortest bond (to Si)", "isotope": "51V", "quadrupole_coupling_size_MHz": 2.13, "highest_NQR_line_MHz": 0.435}, "Pd": {"Vzz_1e21_V_per_m2": -1.28, "asymmetry": 0.23, "isotope": "105Pd", "quadrupole_coupling_size_MHz": 20.4, "highest_NQR_line_MHz": 6.04}, "Si": {"Vzz_1e21_V_per_m2": 1.3, "asymmetry": 0.36}}}, "structure": {"cell": {"a": 6.151, "b": 3.821, "c": 7.269}, "sites": [["V", "4c", 0.0294, 0.25, 0.1755], ["Pd", "4c", 0.1489, 0.25, 0.5629], ["Si", "4c", 0.2554, 0.25, 0.8752]], "relaxed_in": "r²SCAN", "starting_structure": "a calculated one from the Alexandria database"}, "ground_state": {"method": "r²SCAN", "program": "our DFT code", "energy_above_hull_meV_per_atom": 56, "magnetic_order": "antiferromagnetic"}, "notes_on_the_results": {"notes": ["By Löwdin's projections, V's d orbitals hold 3.91 electrons, and dxy + dx²−y² − (dxz + dyz)/2 − dz² is −0.07, with z along the axis of Vzz. These counts move charge from anions to cations, so they compare only between sites with like neighbours, and to about 0.03 electron. A positive imbalance makes Vzz more positive, but uneven p orbitals, which aren't counted, often outweigh it.", "At Pd and Si, a coarser mesh of k-points may change the gradient by up to a quarter, or by 0.04 × 10²¹ V/m² where it is small."]}, "run_times": {"this_property": ["Our DFT code, r²SCAN single point with electric field gradients, 2 runs (12 atoms, spin-polarised): 70 s (540 k-points) and 2.0 min (1,120 k-points) on 16 vCPUs (AMD EPYC).", "Our DFT code, r²SCAN single point (12 atoms, 540 k-points, spin-polarised): 72 s on 16 vCPUs (AMD EPYC).", "Together these used 70 vCPU-minutes."]}}